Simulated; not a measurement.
{"formula": "KZnSeF", "space_group": "P6_3mc", "property": "electric field gradients and quadrupole couplings", "method": {"name": "r²SCAN", "program": "dft", "known_error": "In our tests on 74 crystals, 83 quadrupole couplings of various elements lay typically 10% from the measured ones, and within 25% four times in five, though small ones can be far off."}, "notes": ["The gradients are for atoms at rest. Vzz is the tensor's principal value of largest size. A coupling is the size of eQVzz/h, for the isotope's tabulated quadrupole moment Q (Stone, IAEA, INDC(NDS)-0833, 2021).", "The remaining notes are on the crystal's structure and ground state.", "The gap in r²SCAN is typically 20 to 30% too narrow, by our tests."], "values": {"sites": {"K": {"Vzz_1e21_V_per_m2": 0.85, "asymmetry": 0.0, "isotope": "39K", "quadrupole_coupling_size_MHz": 1.24, "highest_NQR_line_MHz": 0.619}, "Zn": {"Vzz_1e21_V_per_m2": 0.39, "asymmetry": 0.0, "Vzz_axis": "along c (towards a neighbouring F)", "isotope": "67Zn", "quadrupole_coupling_size_MHz": 1.15, "highest_NQR_line_MHz": 0.346}, "Se": {"Vzz_1e21_V_per_m2": -14.9, "asymmetry": 0.0}, "F": {"Vzz_1e21_V_per_m2": 6.59, "asymmetry": 0.0}}}, "structure": {"cell": {"a": 4.067, "c": 12.429}, "sites": [["K", "2b", "1/3", "2/3", 0], ["Zn", "2a", 0, 0, 0.2383], ["Se", "2b", "1/3", "2/3", 0.2969], ["F", "2a", 0, 0, 0.0809]], "relaxed_in": "r²SCAN", "starting_structure": "a calculated one from the Alexandria database"}, "ground_state": {"method": "r²SCAN", "program": "dft", "energy_above_hull_meV_per_atom": 1, "magnetic_order": "none"}, "run_times": {"this_property": ["r²SCAN single point with electric field gradients (8 atoms, 243 k-points): 7 s on 4 vCPUs (AMD EPYC)."]}}